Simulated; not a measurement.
{"formula": "Li2Ba3Si2", "space_group": "Pbcm", "property": "effective masses", "method": {"name": "r²SCAN without spin–orbit coupling or phonons, as the bare bands' conductivity masses, averaged over each edge's carriers at 300 K", "program": "The DFT code and BoltzTraP2 26.3.1", "known_error": "In our tests against HSE06 with spin–orbit coupling, r²SCAN's mean masses were 8% off for the electrons of 12 semiconductors and 13% off for the holes of nine, which were mostly too light."}, "notes": ["A carrier's mass is the harmonic mean over directions.", "The distance to the next band is the least at one k-point, among the states within 0.1 eV of the edge.", "Coordinates of k are in the reciprocal axes of the conventional cell."], "caution": "The crystal's structure or ground state is in some doubt; see the notes after the results.", "structure": {"cell": {"a": 6.278, "b": 8.993, "c": 15.028}, "sites": [["Li", "8e", 0.0984, 0.0293, 0.0834], ["Ba", "4d", 0.1595, 0.737, 0.25], ["Ba", "8e", 0.3951, 0.1285, 0.6055], ["Si", "4c", 0.8626, 0.25, 0], ["Si", "4d", 0.324, 0.0883, 0.25]], "relaxed_in": "r²SCAN", "starting_structure": "a calculated one from the Alexandria database"}, "values": {"electron_mass_mₑ": 0.79, "electron_masses_by_direction_mₑ": {"along c": 0.59, "along a": 0.75, "along b": 1.3}, "electron_density_of_states_mass_mₑ": 0.87, "effective_density_of_conduction_states_at_300_K_per_cm3": 2.1e+19, "conduction_bottom_at": "Γ", "distance_to_the_next_conduction_band_eV": 0.2, "hole_mass_mₑ": 0.99, "hole_masses_by_direction_mₑ": {"along c": 0.54, "along b": 1.2, "along a": 2.8}, "hole_density_of_states_mass_mₑ": 1.1, "effective_density_of_valence_states_at_300_K_per_cm3": 2.9e+19, "valence_top_at": "zone-boundary point k = (0.5, 0, 0)", "distance_to_the_next_valence_band_eV": 0.08}, "ground_state": {"method": "r²SCAN", "program": "dft", "energy_above_hull_meV_per_atom": 24, "magnetic_order": "none"}, "notes_on_the_results": {"notes": ["The remaining notes are on the crystal's structure and ground state.", "In r²SCAN, a gap as narrow as this crystal's is often half the real one, or less."]}, "run_times": {"this_property": ["r²SCAN single point with band energies, 6 runs (28 atoms, 30 k-points): from 14 s (bands at 18 k-points) to 1.9 min (bands at 320 k-points) on 16 vCPUs, summing to 5.8 min.", "BoltzTraP2, band interpolation and Boltzmann transport (28 atoms, 10 bands, 486 irreducible k-points): 6 s on 4 vCPUs (Intel Xeon).", "Together these used 93 vCPU-minutes."]}}